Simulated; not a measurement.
{"material": "amorphous SiO₂/largely crystalline HfO₂ with an oxide layer of B, at 10.9×10¹⁴ cations/cm²", "family": "thinner and thicker dipole layers between amorphous silica and largely crystalline hafnia", "design": {"dopant": "B", "codopant": null, "share": 50, "cations": 12}, "added_cations_1e14_per_cm2": {"B": 10.88}, "method": "Learned potentials made this structure. NEP89 quenched the two films, and PET-MAD relaxed them, and then, with every mass set to 25 u, melted the middle of the stack at 5000 K, held it at 3200 K for 4.5 ps, cooled it to 1400 K in 9 ps and then to 100 K, and relaxed it. r²SCAN at 500 eV (PAW, Γ point, dipole correction) then relaxed it for up to 12 steps, towards 0.12 eV/Å. Atoms tagged 0 stayed where the potentials put them, and those tagged 2 moved as one body. The undoped stacks' and crystalline oxides' values were calculated beforehand in the DFT code, with the same PAW files. A threshold shift is the vacuum step of a blank, which is the same stack with a layer of HfO₂, less this stack's. The blank's layer has as many cations as this one. What HSE06 adds to the blank is taken from a blank with eight. No cell was tested for whether bonds still join the silica to the hafnia.", "check_against_measurements": "At this dose the method failed its check. With La, Al and Y, mean shifts from the blank were 0.37 V off, where predicting no shift gives 0.29, though the three came out in the measured order. From the stack with no layer, which wasn't the check's zero, they were 0.20 V off. The measured values were interpolated or scaled from other doses, and the other elements and quantities are unchecked at this one. No measured shift was compared for B.", "limits": "There is no silicon channel, gate metal or fixed charge, and the layer was put at the interface by hand. The potentials have no explicit long-range electrostatics. PET-MAD's energies favour large dipoles more than r²SCAN's do, so it probably exaggerates differences between layers. The slab's free faces can set its gap. The melt's height is fixed by an assumed volume for each oxide, which the added thickness mostly repeats.", "note": "This is one small glass. Its step scatters from glass to glass by 0.6 to 1.2 V, depending on the layer, so only the mean of many is a prediction. A state's shares are as the DFT code divides it among the atoms, and another division would give other shares.", "zero_of_the_shifts": "The blank only adds HfO₂ to HfO₂, which should shift nothing, yet its vacuum step lies 0.41 ± 0.05 V from that of the stack with no layer, for an unknown cause. So the zero of these shifts is unsure by about that much, and those from the blank were mostly more negative than the measured ones. This layer's mean shift is negative from the blank and positive from the stack with no layer, so the calculation doesn't show which way it moves a threshold.", "threshold_shift_of_all_cells_V": {"mean": -0.184, "standard_error": 0.105, "cells": 127, "mean_from_the_stack_with_no_layer": 0.22}, "r2SCAN": {"vacuum_step_hafnia_less_silica_eV": -1.336, "slab_gap_eV": 4.171, "highest_filled_state_shares": {"O": 0.95, "Si": 0.0, "Hf": 0.02, "B": 0.02}, "lowest_empty_state_shares": {"O": 0.38, "Si": 0.0, "Hf": 0.61, "B": 0.0}, "threshold_shift_V": -0.073, "largest_force_left_eV_per_angstrom": 0.097, "dopants": {"B": {"effective_coordination_number": 3.03, "oxygen_bond_angstrom": 1.376, "share_of_its_oxygens_on_Si": 0.2, "share_of_its_oxygens_on_Hf": 0.7}}, "Si_O_Si_bridges": 43, "oxygens_on_one_Si": 10, "O_O_bonds": 0}, "structure_from_the_learned_potentials": {"cell_angstrom": [10.5, 10.5, 30.0], "elements": "O O Si O O O O O O O Si O O O Si Si O O Si Si O O Si Si O O Si O Si Si O Si Si Si Si Si O Si Si O Si O Si O O O O O Si O O O O O O Si O O O O O O O Si O O Si O O O O O Hf O O Hf O O O O O Hf Hf Hf O Hf O O O O Hf O O O Hf O O Hf Hf O O O O O O O Hf O O O Hf Hf Hf O O O O O O O O Hf O O O Hf Hf Hf O Hf O Hf O O Hf O O O O Hf Hf Hf O O O O B B O O B O O O B B B B B O O B O B O O O O O B B O O O", "tags": "010111010010110100001001011111000111000000000101000011110111110111111000211212212211112222212211112211211212211121122121221121121222211211221221111111111111111111111111111111", "positions_angstrom": [[8.918, 8.432, 8.561], [1.342, 6.227, 14.418], [9.775, 1.052, 7.327], [7.303, 9.46, 10.167], [9.477, 8.709, 11.231], [5.568, 0.462, 11.252], [4.837, 8.443, 8.159], [1.219, 8.123, 12.433], [6.283, 1.078, 8.775], [0.777, 1.049, 6.74], [4.856, 8.263, 13.643], [5.702, 6.305, 5.73], [0.86, 10.41, 11.018], [4.81, 6.84, 10.16], [7.134, 6.383, 6.603], [0.2, 9.342, 12.036], [3.78, 4.45, 5.476], [2.109, 9.531, 5.615], [1.842, 8.138, 6.456], [5.511, 2.351, 8.129], [8.965, 8.555, 15.407], [2.535, 3.349, 7.429], [4.111, 5.93, 6.126], [8.023, 5.058, 10.397], [6.579, 3.515, 7.906], [10.215, 9.958, 13.456], [0.508, 1.246, 10.143], [4.064, 4.99, 11.935], [10.142, 9.628, 15.049], [8.456, 8.289, 10.075], [4.159, 5.885, 7.75], [8.142, 3.76, 7.628], [2.794, 3.078, 8.998], [8.881, 2.604, 11.782], [2.588, 4.472, 11.576], [0.847, 6.628, 12.888], [8.94, 2.442, 7.028], [2.239, 0.499, 6.313], [9.228, 8.556, 6.97], [8.087, 7.658, 6.201], [5.133, 6.892, 8.593], [8.111, 5.044, 6.603], [3.501, 2.99, 6.165], [4.367, 2.756, 9.198], [4.866, 2.257, 6.655], [10.355, 2.264, 11.204], [2.849, 6.98, 5.807], [6.451, 5.049, 10.888], [3.508, 9.333, 8.488], [3.264, 0.193, 7.594], [6.653, 6.576, 8.145], [2.259, 8.384, 8.025], [8.305, 6.666, 10.321], [1.459, 5.576, 11.886], [2.325, 3.203, 12.541], [4.091, 10.362, 11.423], [0.204, 7.961, 6.513], [2.435, 4.291, 9.98], [7.848, 1.606, 10.96], [5.428, 7.01, 12.72], [4.085, 9.28, 12.614], [8.84, 2.49, 13.393], [8.663, 4.085, 9.139], [6.821, 0.531, 10.259], [3.538, 9.71, 10.045], [8.693, 4.214, 11.6], [5.242, 5.982, 11.471], [1.823, 1.853, 9.449], [9.715, 6.505, 12.973], [9.102, 10.183, 6.718], [2.8, 1.732, 5.382], [9.939, 0.973, 8.947], [10.339, 8.01, 24.191], [5.424, 2.579, 20.722], [8.087, 10.296, 20.579], [6.839, 2.762, 24.194], [6.558, 2.027, 16.445], [1.592, 4.056, 24.565], [3.339, 1.287, 22.804], [1.616, 7.967, 20.489], [10.337, 9.262, 22.607], [3.339, 2.761, 24.191], [6.724, 1.289, 19.819], [0.054, 6.866, 20.422], [1.879, 0.247, 20.831], [9.115, 4.776, 17.276], [8.589, 1.617, 24.618], [3.339, 6.538, 22.806], [6.84, 6.537, 22.805], [8.588, 9.306, 24.566], [8.589, 5.425, 23.093], [4.713, 7.86, 20.603], [10.34, 6.54, 22.802], [1.588, 1.615, 24.616], [9.997, 0.99, 17.924], [8.033, 6.916, 16.858], [0.035, 6.62, 18.416], [10.205, 3.508, 20.623], [3.339, 8.011, 24.193], [5.089, 1.615, 24.617], [5.401, 10.348, 20.767], [5.101, 5.098, 20.868], [10.338, 1.288, 22.805], [3.217, 1.197, 11.701], [6.617, 3.282, 18.51], [5.09, 6.865, 24.618], [2.823, 8.741, 16.368], [6.838, 9.261, 22.609], [10.338, 4.012, 22.611], [6.825, 7.945, 18.724], [3.189, 9.09, 20.282], [6.483, 8.599, 20.613], [6.84, 8.01, 24.192], [1.145, 5.237, 20.935], [8.742, 5.252, 21.02], [5.085, 4.056, 24.566], [8.586, 4.057, 24.567], [3.405, 2.961, 18.769], [6.839, 1.288, 22.806], [10.016, 4.112, 18.833], [8.591, 6.865, 24.618], [5.089, 0.175, 23.093], [7.367, 4.15, 16.359], [1.404, 1.021, 17.7], [3.339, 4.011, 22.608], [3.745, 3.548, 20.566], [6.964, 4.339, 20.327], [1.588, 0.176, 23.09], [1.729, 2.642, 20.882], [5.089, 5.426, 23.093], [5.088, 9.305, 24.566], [8.588, 0.176, 23.092], [6.839, 4.01, 22.61], [5.41, 0.872, 18.232], [3.386, 1.304, 17.686], [1.587, 9.306, 24.564], [10.497, 1.536, 19.919], [6.149, 8.962, 14.304], [3.339, 9.26, 22.608], [10.339, 2.761, 24.194], [8.332, 1.984, 15.194], [1.588, 5.426, 23.093], [1.588, 6.865, 24.618], [7.736, 0.751, 18.069], [3.434, 0.114, 15.826], [9.434, 2.757, 16.796], [1.074, 6.451, 17.554], [6.774, 3.214, 17.154], [7.646, 5.668, 18.706], [6.288, 10.099, 16.398], [7.438, 6.915, 18.155], [0.729, 5.389, 16.619], [1.018, 9.051, 15.63], [8.174, 2.693, 20.534], [8.216, 7.46, 15.604], [0.538, 5.599, 15.281], [9.0, 9.394, 19.942], [3.195, 1.33, 15.19], [1.267, 1.412, 20.472], [9.781, 9.692, 18.905], [2.195, 7.118, 17.412], [9.037, 6.097, 14.057], [7.893, 6.645, 14.521], [6.486, 0.717, 17.263], [2.661, 1.309, 13.945], [3.258, 9.582, 18.321], [3.846, 7.908, 14.867], [8.842, 8.112, 20.489], [7.306, 0.488, 14.453], [2.754, 1.924, 12.744], [6.562, 10.038, 15.061], [9.71, 5.235, 14.981], [9.691, 0.486, 15.825], [3.441, 2.39, 15.978]]}, "structure_after_r2SCAN": {"cell_angstrom": [10.5, 10.5, 30.0], "elements": "O O Si O O O O O O O Si O O O Si Si O O Si Si O O Si Si O O Si O Si Si O Si Si Si Si Si O Si Si O Si O Si O O O O O Si O O O O O O Si O O O O O O O Si O O Si O O O O O Hf O O Hf O O O O O Hf Hf Hf O Hf O O O O Hf O O O Hf O O Hf Hf O O O O O O O Hf O O O Hf Hf Hf O O O O O O O O Hf O O O Hf Hf Hf O Hf O Hf O O Hf O O O O Hf Hf Hf O O O O B B O O B O O O B B B B B O O B O B O O O O O B B O O O", "tags": "010111010010110100001001011111000111000000000101000011110111110111111000211212212211112222212211112211211212211121122121221121121222211211221221111111111111111111111111111111", "positions_angstrom": [[8.918, 8.432, 8.561], [1.389, 6.21, 14.354], [9.775, 1.052, 7.327], [7.329, 9.473, 10.177], [9.536, 8.686, 11.179], [5.582, 0.463, 11.246], [4.837, 8.443, 8.159], [1.292, 8.159, 12.4], [6.283, 1.078, 8.775], [0.777, 1.049, 6.74], [4.888, 8.161, 13.574], [5.702, 6.305, 5.73], [0.884, 10.428, 10.998], [4.802, 6.785, 10.152], [7.134, 6.383, 6.603], [0.238, 9.339, 11.992], [3.78, 4.45, 5.476], [2.109, 9.531, 5.615], [1.842, 8.138, 6.456], [5.511, 2.351, 8.129], [8.933, 8.411, 15.21], [2.535, 3.349, 7.429], [4.111, 5.93, 6.126], [8.043, 5.058, 10.383], [6.579, 3.515, 7.906], [10.218, 9.926, 13.402], [0.518, 1.253, 10.126], [4.135, 4.814, 11.866], [10.118, 9.495, 14.964], [8.462, 8.288, 10.074], [4.159, 5.885, 7.75], [8.142, 3.76, 7.628], [2.794, 3.078, 8.998], [8.889, 2.612, 11.744], [2.614, 4.439, 11.53], [0.941, 6.655, 12.826], [8.94, 2.442, 7.028], [2.239, 0.499, 6.313], [9.228, 8.556, 6.97], [8.087, 7.658, 6.201], [5.133, 6.892, 8.593], [8.111, 5.044, 6.603], [3.501, 2.99, 6.165], [4.367, 2.756, 9.198], [4.866, 2.257, 6.655], [10.362, 2.285, 11.169], [2.849, 6.98, 5.807], [6.47, 4.987, 10.82], [3.508, 9.333, 8.488], [3.264, 0.193, 7.594], [6.653, 6.576, 8.145], [2.259, 8.384, 8.025], [8.288, 6.67, 10.32], [1.615, 5.653, 11.822], [2.23, 3.176, 12.454], [4.116, 10.345, 11.425], [0.204, 7.961, 6.513], [2.409, 4.307, 9.935], [7.851, 1.634, 10.921], [5.417, 6.89, 12.676], [4.14, 9.222, 12.577], [8.845, 2.451, 13.342], [8.663, 4.085, 9.139], [6.83, 0.537, 10.253], [3.539, 9.713, 10.044], [8.718, 4.233, 11.602], [5.253, 5.881, 11.425], [1.846, 1.846, 9.455], [9.819, 6.477, 12.847], [9.102, 10.183, 6.718], [2.8, 1.732, 5.382], [9.939, 0.973, 8.947], [10.368, 7.881, 23.985], [5.413, 2.464, 20.539], [8.122, 10.187, 20.41], [6.868, 2.633, 23.988], [6.52, 1.881, 16.295], [1.621, 3.926, 24.36], [3.368, 1.158, 22.598], [1.658, 7.836, 20.315], [10.366, 9.132, 22.402], [3.368, 2.632, 23.986], [6.729, 1.171, 19.669], [0.071, 6.764, 20.242], [1.914, 0.129, 20.632], [9.14, 4.64, 17.087], [8.618, 1.487, 24.412], [3.368, 6.408, 22.6], [6.869, 6.408, 22.6], [8.616, 9.176, 24.36], [8.618, 5.295, 22.887], [4.745, 7.724, 20.413], [10.369, 6.41, 22.596], [1.617, 1.485, 24.41], [10.028, 0.864, 17.793], [8.004, 6.754, 16.633], [0.057, 6.556, 18.234], [10.238, 3.397, 20.421], [3.368, 7.882, 23.987], [5.118, 1.486, 24.411], [5.413, 10.217, 20.595], [5.147, 4.992, 20.66], [10.367, 1.159, 22.599], [3.255, 1.173, 11.758], [6.62, 3.171, 18.329], [5.119, 6.736, 24.412], [2.807, 8.616, 16.259], [6.867, 9.131, 22.403], [10.367, 3.883, 22.405], [6.836, 7.786, 18.53], [3.224, 8.966, 20.106], [6.51, 8.464, 20.416], [6.869, 7.88, 23.987], [1.168, 5.128, 20.729], [8.772, 5.14, 20.82], [5.114, 3.926, 24.36], [8.614, 3.928, 24.362], [3.459, 2.878, 18.541], [6.868, 1.158, 22.6], [10.072, 4.04, 18.652], [8.62, 6.735, 24.412], [5.118, 0.045, 22.887], [7.407, 3.962, 16.151], [1.44, 0.904, 17.604], [3.368, 3.882, 22.402], [3.762, 3.469, 20.34], [6.998, 4.23, 20.124], [1.617, 0.046, 22.884], [1.783, 2.528, 20.643], [5.118, 5.296, 22.888], [5.117, 9.176, 24.36], [8.616, 0.047, 22.887], [6.868, 3.881, 22.404], [5.41, 0.74, 18.094], [3.418, 1.207, 17.494], [1.616, 9.176, 24.358], [10.508, 1.413, 19.776], [6.226, 8.8, 14.204], [3.368, 9.13, 22.403], [10.368, 2.632, 23.988], [8.318, 1.87, 15.105], [1.617, 5.296, 22.888], [1.617, 6.735, 24.412], [7.743, 0.64, 17.918], [3.3, -0.01, 15.623], [9.469, 2.63, 16.681], [1.107, 6.327, 17.405], [6.768, 3.075, 16.98], [7.684, 5.528, 18.499], [6.291, 9.965, 16.266], [7.448, 6.768, 17.939], [0.743, 5.26, 16.479], [0.968, 8.875, 15.564], [8.198, 2.583, 20.328], [8.195, 7.306, 15.383], [0.576, 5.507, 15.145], [9.017, 9.269, 19.779], [3.025, 1.216, 15.034], [1.302, 1.294, 20.273], [9.812, 9.553, 18.753], [2.262, 6.94, 17.28], [9.107, 5.976, 13.867], [7.928, 6.473, 14.299], [6.486, 0.585, 17.125], [2.304, 1.285, 13.884], [3.295, 9.463, 18.143], [3.879, 7.807, 14.79], [8.831, 7.987, 20.318], [7.355, 0.346, 14.331], [2.608, 1.887, 12.705], [6.614, 9.897, 14.942], [9.773, 5.114, 14.792], [9.67, 0.34, 15.755], [3.437, 2.263, 15.778]]}, "run_times": ["melt and quench of 2 cells with the learned potential PET-MAD, 64 runs (174 atoms): 2,327 to 4,877 s each on 4 vCPUs (AMD EPYC, Intel Xeon).", "r²SCAN relaxation, 128 runs (174 atoms): 106 to 581 s each on 16 vCPUs (AMD EPYC, Intel Xeon).", "HSE06 single point, 4 runs (174 atoms): 406 to 969 s each on 16 vCPUs (AMD EPYC, Intel Xeon)."]}